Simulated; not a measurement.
{"formula": "TlLaSnBr6", "space_group": "P-31c", "property": "relaxed structure and formation energy", "method": {"name": "r²SCAN+rVV10", "program": "our DFT code"}, "notes": ["The values with spin–orbit coupling rest on a further run, with no atom moved. All the others leave it out. In our tests on six compounds, our DFT code and VASP differed by 0.01 eV per atom on average in the coupling's effect on the formation energy.", "The hull is built from a list of measured and predicted phases of these elements, in the same method. Most of those were relaxed by a learned potential and then loosely by DFT, which in a few left the potential's cell as it was.", "Without spin–orbit coupling, which lowers free atoms of Tl, Pb, Bi and Po, the cohesive energy is too high.", "Our list of phases has no other structure of this formula, so none was compared.", "Without spin–orbit coupling, the gap in r²SCAN+rVV10 of a halide of Tl or Pb is typically about 10% too narrow.", "With spin–orbit coupling a gap in r²SCAN+rVV10 is usually too narrow, so it needn't be nearer the real one than the gap without."], "caution": "Some of these results are doubtful; see the notes after them.", "values": {"formation_energy_eV_per_atom": -1.446, "energy_above_hull_meV_per_atom": 81, "cohesive_energy_eV_per_atom": 3.55, "band_gap_eV": 3.12, "gap_is_direct": true, "least_direct_gap_eV": 3.12, "density_g_per_cm3": 4.56, "volume_Å3_per_atom": 38.07, "magnetic_order": "none", "formation_energy_with_spin_orbit_eV_per_atom": -1.422, "band_gap_with_spin_orbit_eV": 2.97, "least_direct_gap_with_spin_orbit_eV": 2.99, "dimensions_of_bonding": 3, "is_polar": false, "nearest_neighbours_Å": {"La–Br": 2.95, "Sn–Br": 2.96, "Tl–Br": 3.27}, "neighbours": {"Tl": "6 Br at 3.27 Å [TlBr₆ octahedron, angles 85 to 95°]", "La": "6 Br at 2.95 Å [LaBr₆ octahedron, angles 83 to 95°]", "Sn": "6 Br at 2.96 Å [SnBr₆ octahedron, angles 83 to 95°]", "Br": "1 La at 2.95 Å, 1 Sn at 2.96 Å and 1 Tl at 3.27 Å"}, "lowest_mixture_of_other_formulas": [{"formula": "TlSn2Br5", "space_group": "I4/mcm", "share_of_atoms": 0.444, "formation_energy_eV_per_atom": -0.884, "structure_is_from": "the Materials Project"}, {"formula": "LaBr3", "space_group": "P6_3/m", "share_of_atoms": 0.333, "formation_energy_eV_per_atom": -2.301, "structure_is_from": "the Materials Project"}, {"formula": "Tl2LaBr5", "space_group": "Pnma", "share_of_atoms": 0.222, "formation_energy_eV_per_atom": -1.655, "structure_is_from": "Alexandria"}], "energy_above_that_mixture_meV_per_atom": 81}, "structure": {"cell": {"a": 7.663, "c": 13.475}, "sites": [["Tl", "2b", 0, 0, 0], ["La", "2c", "1/3", "2/3", 0.25], ["Sn", "2d", "2/3", "1/3", 0.25], ["Br", "12i", 0.0019, 0.3656, 0.1267]], "relaxed_in": "r²SCAN+rVV10", "before_relaxation": {"source": "a calculated one from the Alexandria database", "space_group": "P-31c", "cell": {"a": 7.741, "c": 14.251}, "sites": [["Tl", "2b", 0, 0, 0], ["La", "2c", "1/3", "2/3", 0.25], ["Sn", "2d", "2/3", "1/3", 0.25], ["Br", "12i", 0.0044, 0.3647, 0.1332]]}}, "notes_on_the_results": {"notes": ["A learned potential took the relaxation's first steps, and DFT finished it. Its relaxation looked for no distortion of lower symmetry, except any that an order of spins or orbitals brings. A separate calculation of its harmonic phonons, in the same method, gave an imaginary mode. That may mean that the crystal would distort at 0 K. These values are for the structure as given.", "Through its 6 Br, Tl shares corners with 6 La and 6 Sn. Through its 6 Br, La shares edges with 3 Sn, and corners with 6 Tl. Through its 6 Br, Sn shares edges with 3 La, and corners with 6 Tl.", "The formation energy is relative to hcp Tl, double hcp La, grey Sn and solid Br₂.", "No moments survive from a start with parallel spins.", "The band gap is direct, at Γ."], "on_the_method": {"known_error": "On compounds with a large volume per atom in our tests, it missed measured formation enthalpies by 0.06 eV per atom and volumes by 1.7% on average. Its competing phases and elements may have used any of our builds. Put on one zero, their energies agreed within 0.13 meV per atom in nine of ten, but about one magnetic run in fifty ended in another state."}}, "run_times": {"relaxation_and_ground_state": ["The learned potential PET-MAD, first guess at the structure, which DFT may not use (18 atoms): 15 s on 4 vCPUs (AMD EPYC).", "Our DFT code, r²SCAN+rVV10 single point, 2 runs (18 atoms): 19 s (12 k-points) and 42 s (18 k-points, spin-polarised) on 4 vCPUs (Intel Xeon).", "Our DFT code, r²SCAN+rVV10 relaxation, 2 runs (18 atoms): 14 s (75 k-points, 2 steps) and 15 s (18 k-points, 7 steps) on 16 vCPUs (Intel Xeon).", "Our DFT code, r²SCAN+rVV10 single point with band energies, 2 runs (18 atoms, 18 k-points): 4 s (bands at 9 k-points) and 7 s (bands at 30 k-points) on 16 vCPUs (AMD EPYC).", "Our DFT code, r²SCAN+rVV10+SOC single point with band energies, 2 runs (18 atoms, 12 k-points): 11 s (bands at 9 k-points) and 12 s (with a search for the band edges over many further k-points) on 16 vCPUs (AMD EPYC).", "Together these used 22 vCPU-minutes."]}}